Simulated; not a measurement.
{"formula": "BaCeCrN4", "space_group": "P2_1/m", "property": "band gap", "method": {"name": "HSE06, without phonons or spin–orbit coupling, but for the values that name the coupling", "program": "dft", "known_error": "In our three tests on gaps that end in an empty f level, HSE06 without spin–orbit coupling lay 0 to 1.1 eV above the measured optical gap."}, "notes": ["HSE06's band edges were sought on its k-mesh, at points where the ground state's bands lie at or near their edges, and where its own levels pointed to a narrower gap. So a place that symmetry doesn't fix is usually taken from those bands, and is only rough.", "Coordinates of k are in the reciprocal axes of the conventional cell."], "structure": {"cell": {"a": 5.817, "b": 5.62, "c": 7.403, "beta": 107.29}, "sites": [["Ba", "2e", 0.2165, 0.25, 0.426], ["Ce", "2e", 0.2729, 0.25, 0.9479], ["Cr", "2e", 0.7318, 0.25, 0.828], ["N", "2e", 0.9212, 0.25, 0.0505], ["N", "2e", 0.9217, 0.25, 0.6867], ["N", "4f", 0.4589, 0.5091, 0.1999]], "relaxed_in": "r²SCAN", "starting_structure": "a calculated one from the Alexandria database"}, "values": {"band_gap_eV": 2.31, "gap_type": "indirect", "valence_top_at": "near k = (0.05, 0.36, −0.06)", "conduction_bottom_at": "zone-boundary point k = (0.5, 0, 0)", "least_direct_gap_eV": 2.37, "least_direct_gap_at": "near k = (0, 0.39, 0)", "band_gap_with_spin_orbit_eV": 2.26}, "ground_state": {"method": "r²SCAN", "program": "dft", "energy_above_hull_meV_per_atom": 8, "band_gap_eV": 1.37, "magnetic_order": "none"}, "notes_on_the_results": {"notes": ["The gap with spin–orbit coupling is HSE06's, less the 0.05 eV that the coupling takes from the gap in r²SCAN on this structure."]}, "run_times": {"this_property": ["HSE06 single point with band energies (14 atoms, 80 k-points, bands at 7 k-points): 6.6 min on 16 vCPUs (Intel Xeon).", "r²SCAN+SOC single point with band energies (14 atoms, 36 k-points, with a search for the band edges over many further k-points): 14 s on 16 vCPUs (AMD EPYC).", "Together these used 1.8 vCPU-hours.", "Of these, the runs added for a study of the band edges with spin–orbit coupling (methods run: r²SCAN+SOC) used 3.7 vCPU-minutes.", "A calculation may also rest on runs that weren't added for it."]}}